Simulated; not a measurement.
{"formula": "Pt6Zn2B", "space_group": "Fm-3m", "property": "relaxed structure and formation energy", "method": {"name": "r²SCAN", "program": "our DFT code", "known_error": "On alloys and other crystals with few anions or none in our tests, it missed measured formation enthalpies by 0.05 eV per atom and volumes by 1.5% on average. Its competing phases and elements may have used one too. Put on one zero, their energies agreed within 0.13 meV per atom in nine of ten, but about one magnetic run in fifty ended in another state."}, "notes": ["A learned potential took the relaxation's first steps, and DFT finished it. No distortion of lower symmetry was looked for, except any that an order of spins or orbitals brings, so the crystal may be unstable against one.", "The values with spin–orbit coupling rest on a further run, with no atom moved. All the others leave it out. In our tests on six compounds, our DFT code and VASP differed by 0.01 eV per atom on average in the coupling's effect on the formation energy.", "The hull is built from a list of measured and predicted phases of these elements, in the same method. Most of those were relaxed by a learned potential and then loosely by DFT, which in a few left the potential's cell as it was.", "In our tests the cohesive energies of 22 transition metals missed by 0.4 eV per atom on average, and a compound carries its elements' errors in proportion.", "The states at the Fermi level are averaged over about 0.1 eV.", "The formation energy is relative to fcc Pt, hcp Zn and α-rhombohedral B.", "Our list of phases has no other structure of this formula, so none was compared."], "values": {"formation_energy_eV_per_atom": -0.415, "energy_above_hull_meV_per_atom": 0, "cohesive_energy_eV_per_atom": 5.22, "band_gap_eV": 0.0, "states_at_fermi_level_per_eV_per_atom": 0.5, "unenhanced_sommerfeld_coefficient_mJ_per_K2_per_mol_of_atoms": 1.17, "density_g_per_cm3": 16.89, "volume_Å3_per_atom": 14.33, "magnetic_order": "none", "formation_energy_with_spin_orbit_eV_per_atom": -0.379, "band_gap_with_spin_orbit_eV": 0.0, "states_at_fermi_level_with_spin_orbit_per_eV_per_atom": 0.44, "dimensions_of_bonding": 3, "is_polar": false, "nearest_neighbours_Å": {"Pt–B": 2.06, "Pt–Zn": 2.84}, "neighbours": {"Pt": "1 B at 2.06 Å, 8 Pt (4 at 2.75 and 4 at 2.92 Å) and 4 Zn at 2.84 Å", "Zn": "12 Pt at 2.84 Å [cuboctahedron]", "B": "6 Pt at 2.06 Å [BPt₆ octahedron]"}, "lowest_mixture_of_other_formulas": [{"formula": "Pt3ZnB", "space_group": "R-3m", "share_of_atoms": 0.556, "formation_energy_eV_per_atom": -0.426, "structure_is_from": "OQMD"}, {"formula": "Pt3Zn", "space_group": "Pm-3m", "share_of_atoms": 0.444, "formation_energy_eV_per_atom": -0.364, "structure_is_from": "the Materials Project"}], "energy_above_that_mixture_meV_per_atom": -17}, "structure": {"cell": {"a": 8.02}, "sites": [["Pt", "24e", 0.2573, 0, 0], ["Zn", "8c", 0.25, 0.25, 0.25], ["B", "4a", 0, 0, 0]], "relaxed_in": "r²SCAN", "before_relaxation": {"source": "a calculated one from the Alexandria database", "space_group": "Fm-3m", "cell": {"a": 8.096}, "sites": [["Pt", "24e", 0.2573, 0, 0], ["Zn", "8c", 0.25, 0.25, 0.25], ["B", "4a", 0, 0, 0]]}}, "notes_on_the_results": {"notes": ["The relaxed crystal is itself among the listed phases, one from Alexandria.", "No lower state came from starting with parallel spins."]}, "run_times": {"relaxation_and_ground_state": ["The learned potential PET-MAD, first guess at the structure, which DFT may not use (9 atoms): 13 s on 4 vCPUs (AMD EPYC).", "Our DFT code, r²SCAN single point, 5 runs (9 atoms): from 6 s (6×6×6 k-mesh, light settings) to 10 s (6×6×6 k-mesh, spin-polarised, light settings) on 4 vCPUs (AMD EPYC), summing to 44 s.", "Our DFT code, r²SCAN relaxation (9 atoms, 7×7×7 k-mesh, 5 steps): 14 s on 4 vCPUs (AMD EPYC).", "Our DFT code, r²SCAN single point with band energies (9 atoms, 7×7×7 k-mesh, bands at 72 k-points): 13 s on 4 vCPUs (AMD EPYC).", "Our DFT code, r²SCAN single point with density of states (9 atoms, 5×5×5 k-mesh, 10×10×10 k-mesh for the density of states): 9 s on 4 vCPUs (AMD EPYC).", "Our DFT code, r²SCAN+SOC single point with density of states (9 atoms, 5×5×5 k-mesh, 10×10×10 k-mesh for the density of states): 10 s on 16 vCPUs (AMD EPYC).", "Together these used 8.9 vCPU-minutes."]}}